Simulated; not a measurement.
{"formula": "Tl2LaNpS4", "space_group": "P2/m", "property": "band gap", "method": {"name": "HSE06, without phonons or spin–orbit coupling", "program": "dft", "known_error": "We have no test on such magnets, and in our tests on four magnetic dioxides of actinides HSE06 missed the measured gap by 0.3 eV on average."}, "notes": ["Whether the gap is direct is judged in the zone of the magnetic cell, which is twice as large as the crystal's primitive cell and folds its bands.", "HSE06 with spin–orbit coupling isn't set up here for magnets.", "Spin–orbit coupling, which is left out, splits a partly filled f shell, and may change this gap markedly.", "The remaining notes are on the crystal's structure and ground state.", "A partly filled 5f shell has several states in r²SCAN, and a calculation can end in one that is up to 0.1 eV per atom above the lowest, with another gap and another ranking of the magnetic orders.", "The ground state's moments on neptunium are the spins alone, without the orbital moments that spin–orbit coupling brings. The real moments on neptunium, and their order, may be quite different, or they may vanish.", "r²SCAN puts the filled 5f levels of neptunium too high and the empty ones too low, so the real gap may be much wider than r²SCAN's.", "r²SCAN+rVV10 can choose the wrong magnetic order, or give one to a crystal that really has none."], "values": {"band_gap_eV": 1.93, "gap_type": "indirect", "least_direct_gap_eV": 2.05, "band_gap_with_spin_orbit_eV": null}, "structure": {"cell": {"a": 7.251, "b": 4.183, "c": 7.775, "beta": 108.03}, "sites": [["Tl", "1a", 0, 0, 0], ["Tl", "1e", 0.5, 0.5, 0], ["La", "1f", 0, 0.5, 0.5], ["Np", "1g", 0.5, 0, 0.5], ["S", "2m", 0.2426, 0, 0.7076], ["S", "2n", 0.2712, 0.5, 0.295]], "relaxed_in": "r²SCAN+rVV10", "starting_structure": "a calculated one from the Alexandria database"}, "ground_state": {"method": "r²SCAN+rVV10", "program": "dft", "energy_above_hull_meV_per_atom": 20, "band_gap_eV": 1.06, "band_gap_with_spin_orbit_eV": 0.85, "magnetic_order": "antiferromagnetic"}, "run_times": {"this_property": ["HSE06 single point with band energies, 2 runs (16 atoms, 20 k-points, bands at 10 k-points, spin-polarised): 13 to 18 min each on 16 vCPUs (Intel Xeon).", "PBEsol+U single point, with its SCF unconverged (16 atoms, 6 k-points, spin-polarised): 61 s on 4 vCPUs (Intel Xeon).", "PBEsol+U single point, 2 runs (16 atoms, 6 k-points, spin-polarised): 26 s to 1.9 min each on 4 vCPUs (Intel Xeon).", "PBEsol+U search for the lowest filling of the orbitals (16 atoms, 6 k-points, spin-polarised, light settings): 39 s on 4 vCPUs (Intel Xeon).", "Together these used 8.4 vCPU-hours."]}}